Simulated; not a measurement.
{"material": "amorphous Ge₃₈S₃₆Te₂₆", "family": "selector and phase-change alloys", "design": {"base": "Ge", "second": "Te", "second_percent": 26, "third": "S", "third_percent": 36, "fourth": null, "fourth_percent": 0}, "nominal_atomic_percent": {"Ge": 38.0, "S": 36.0, "Te": 26.0}, "method": "One cell of this glass, which learned potentials quenched from the melt and DFT then relaxed. One cell's values scatter about the glass's. The melts were cooled under a load, which was chosen to bring six trial glasses near their measured densities. So fast a quench leaves more disorder than a real glass has, and the composition may really crystallise or unmix. VASP then calculated the cells in r²SCAN+rVV10 at one k-point, without spin. A cell counts as relaxed if no force is over 0.15 eV/Å. A learned potential proposes how the ions follow a strain or a field, and directions in which it slides are pinned. That can leave one cell's modulus a fifth too high. The moduli are Voigt's averages, an upper bound. Neighbours are counted within 0.4 Å of the sum of their covalent radii but not across four-membered rings, and their means are over the atoms. The mean bond length averages each kind of bond's median. The formation energy is from the elements' crystals and molecules, whose runs had their own cutoff and k-meshes, with no correction. The electrons' responses are plain r²SCAN's. The spectrum is of independent electrons on a finer mesh, with the empty bands raised by HSE06's shift. Tauc's line is fitted where α is 100,000 to 400,000 per cm. The index is at 1550 nm, from that spectrum alone. The index leaves out the defects' absorption, below the Tauc gap or under 0.25 eV in r²SCAN. A nearly gapless cell's index can be a fifth from the others'.", "check_against_measurements": {"summary": "Against measurements on chalcogenide films and glasses, this method's mean error, and its root-mean-square error in a change, were: density 3% low and 4% (32 cases, and 1 with no value); Young's modulus 14% low and 20% (32 cases); index 7% high and 11% (18 cases); dielectric constant κ 4% high and 24% (8 cases, and 2 with no value); Tauc gap 22% low and 29% (27 cases). Over amorphous materials of all sorts, they were 1% high and 2% for 50 bond lengths, and 1% high and 13% for 53 coordination numbers. Between like materials the Tauc gap did no better than predicting no change. There were too few cases to judge dielectric constant κ. No formation energy or thermal conductivity was compared.", "properties": {"density": {"bar": "met", "least_change_taken_as_resolved": "10%"}, "Young's modulus": {"bar": "missed, with an error in a change of 20%, against a bar of 13% and 44% for predicting no change", "least_change_taken_as_resolved": "22%"}, "refractive index": {"bar": "missed, with an error in a change of 11%, against a bar of 3.5% and 22% for predicting no change", "least_change_taken_as_resolved": "13%"}, "mean bond length": {"bar": "missed, with an error in a change of 2.7% among films, against a bar of 2% and 22% for predicting no change", "least_change_taken_as_resolved": "4%"}, "mean coordination number": {"bar": "missed, with an error in a change of 13% (15% among films), against a bar of 10% and 69% for predicting no change", "least_change_taken_as_resolved": "17%"}}, "failed": {"Tauc gap, between like materials": "an error in a change of 29%, against a bar of 9% and 24% for predicting no change"}}, "atoms_in_the_cell": {"Ge": 38, "S": 36, "Te": 26}, "density_g_per_cm3": 4.158, "youngs_modulus_gpa": 25.365, "mean_coordination": 2.8, "mean_bond_length_angstrom": 2.429, "formation_energy_ev_per_atom": -0.128, "bulk_modulus_gpa": 15.955, "shear_modulus_gpa": 10.269, "failures": [], "structure_from_the_learned_potential": {"cubic_cell_side_angstrom": 14.252, "positions_angstrom": {"Ge": [[2.985, 10.098, 13.576], [12.446, 13.345, 1.042], [10.247, 1.814, 13.808], [10.842, 1.243, 7.495], [3.888, 11.352, 10.438], [9.464, 5.137, 11.297], [8.155, 14.251, 10.623], [8.579, 4.006, 6.8], [14.246, 6.699, 1.032], [10.305, 2.445, 11.281], [2.183, 11.23, 4.079], [9.775, 8.93, 13.901], [13.489, 2.51, 1.243], [6.678, 0.809, 13.834], [4.08, 2.896, 2.885], [1.399, 1.01, 9.395], [0.918, 12.585, 11.813], [2.503, 7.353, 0.395], [10.244, 0.223, 3.725], [6.927, 6.683, 13.46], [6.863, 7.08, 7.923], [12.085, 7.447, 9.892], [8.627, 0.111, 6.924], [5.77, 5.818, 2.22], [3.228, 0.046, 3.129], [5.262, 1.653, 10.759], [12.293, 11.045, 4.509], [13.729, 11.232, 0.632], [13.885, 1.234, 5.639], [8.536, 7.976, 4.8], [8.478, 9.36, 10.749], [12.726, 4.957, 12.358], [4.705, 13.644, 9.644], [4.772, 8.458, 5.523], [12.169, 10.668, 11.764], [4.295, 9.305, 8.927], [0.917, 4.3, 3.901], [1.382, 8.836, 6.47]], "S": [[4.814, 1.696, 12.943], [13.468, 6.936, 11.604], [2.087, 8.379, 12.589], [1.189, 11.033, 6.199], [13.886, 5.956, 3.171], [7.895, 6.267, 1.135], [2.961, 4.82, 3.124], [6.128, 3.512, 2.437], [7.241, 5.327, 11.757], [7.587, 5.068, 8.543], [11.451, 1.71, 5.304], [5.317, 6.503, 6.442], [1.329, 13.372, 3.743], [5.86, 7.897, 9.785], [3.895, 1.553, 4.657], [1.636, 11.112, 10.348], [13.91, 0.569, 0.211], [8.101, 2.501, 14.088], [10.294, 3.347, 8.12], [7.408, 2.047, 10.281], [1.814, 0.32, 11.583], [4.637, 11.16, 12.557], [0.356, 2.268, 3.132], [4.898, 10.187, 6.964], [3.203, 1.464, 1.387], [1.547, 11.936, 14.004], [7.495, 8.862, 12.952], [2.682, 8.065, 4.777], [9.944, 10.721, 12.221], [12.281, 13.197, 3.32], [12.955, 12.786, 11.867], [7.348, 13.34, 12.49], [3.482, 9.259, 1.289], [9.852, 7.397, 10.48], [10.326, 0.19, 10.458], [12.964, 9.592, 13.588]], "Te": [[12.878, 5.931, 7.887], [6.827, 14.165, 2.021], [12.58, 9.925, 9.338], [8.712, 8.773, 7.242], [11.055, 2.735, 1.922], [10.131, 13.453, 0.006], [7.241, 2.004, 5.788], [12.796, 3.084, 10.568], [0.515, 4.286, 13.961], [10.588, 5.377, 13.728], [13.133, 8.085, 6.208], [4.473, 5.721, 13.914], [9.195, 10.638, 1.722], [1.82, 3.527, 10.057], [6.435, 9.036, 3.62], [9.095, 12.449, 5.29], [7.113, 12.813, 8.678], [0.671, 3.732, 6.379], [10.601, 8.931, 3.348], [3.091, 14.157, 7.719], [9.01, 5.405, 4.589], [14.245, 9.896, 2.806], [4.879, 12.351, 2.664], [2.145, 7.87, 8.747], [13.317, 0.315, 8.351], [4.43, 3.62, 9.317]]}}, "structure_relaxed_by_dft": {"cubic_cell_side_angstrom": 14.241, "positions_angstrom": {"Ge": [[2.988, 10.122, 13.586], [12.499, 13.469, 0.96], [10.25, 1.836, 13.862], [10.659, 1.115, 7.394], [3.907, 11.34, 10.427], [9.444, 5.175, 11.247], [8.171, 14.152, 10.643], [8.421, 3.929, 6.914], [14.22, 6.7, 1.072], [10.318, 2.38, 11.266], [2.088, 11.219, 4.183], [10.181, 8.918, 13.962], [13.45, 2.668, 1.217], [6.658, 0.72, 13.821], [4.036, 2.807, 2.758], [1.427, 0.903, 9.194], [0.991, 12.616, 11.742], [2.483, 7.42, 0.542], [10.243, 0.52, 3.58], [7.051, 6.728, 13.645], [6.844, 7.107, 7.925], [12.065, 7.455, 9.843], [8.38, 0.143, 6.844], [5.963, 5.629, 2.448], [3.155, 14.235, 3.173], [5.257, 1.584, 10.762], [11.738, 11.336, 3.979], [13.784, 11.35, 0.593], [13.739, 1.364, 5.749], [8.411, 7.792, 4.706], [8.487, 9.414, 10.963], [12.764, 5.0, 12.284], [4.76, 13.585, 9.639], [4.726, 8.437, 5.481], [12.294, 10.694, 11.664], [4.307, 9.334, 8.895], [0.927, 4.235, 3.882], [1.37, 8.763, 6.525]], "S": [[4.784, 1.592, 12.95], [13.439, 7.044, 11.588], [2.113, 8.35, 12.665], [1.127, 10.96, 6.296], [13.869, 5.911, 3.195], [8.028, 6.125, 1.274], [2.912, 4.741, 2.933], [6.097, 3.294, 2.234], [7.243, 5.459, 11.856], [7.533, 5.113, 8.632], [11.312, 1.885, 5.289], [5.308, 6.499, 6.426], [1.302, 13.394, 4.007], [5.889, 7.971, 9.786], [3.849, 1.567, 4.609], [1.657, 11.031, 10.37], [13.737, 0.814, 14.218], [8.054, 2.453, 13.852], [10.136, 3.207, 8.173], [7.387, 1.932, 10.2], [1.909, 0.332, 11.424], [4.684, 11.085, 12.552], [0.253, 2.228, 3.118], [4.875, 10.184, 6.894], [3.084, 1.322, 1.362], [1.624, 12.042, 13.939], [7.739, 8.891, 13.261], [2.634, 8.008, 4.768], [10.106, 10.706, 12.308], [12.369, 13.592, 3.234], [13.013, 12.835, 11.771], [7.267, 13.225, 12.457], [3.39, 9.388, 1.374], [9.826, 7.455, 10.423], [10.351, 0.096, 10.551], [13.159, 9.66, 13.493]], "Te": [[12.905, 5.827, 7.94], [6.83, 13.982, 2.013], [12.617, 9.92, 9.208], [8.714, 8.696, 7.101], [11.011, 2.9, 1.983], [10.087, 13.409, 0.174], [6.906, 2.079, 5.915], [12.795, 3.089, 10.5], [0.59, 4.382, 13.879], [10.638, 5.418, 13.682], [13.133, 7.983, 6.253], [4.589, 5.875, 14.18], [9.89, 10.699, 1.996], [1.797, 3.439, 9.975], [6.375, 8.98, 3.543], [8.852, 12.624, 5.021], [7.134, 12.645, 8.737], [0.856, 3.756, 6.415], [10.55, 8.265, 3.34], [3.326, 14.17, 7.605], [8.917, 5.217, 4.65], [14.073, 10.063, 2.812], [4.778, 12.269, 2.637], [2.235, 7.783, 8.762], [13.142, 0.399, 8.36], [4.453, 3.62, 9.379]]}}, "run_times": ["melt and quench on a learned NEP in LAMMPS, and an anneal on PET-MAD-S 1.6, 6 runs (100 atoms): 1,130 to 1,279 s each on 4 vCPUs (AMD EPYC).", "r²SCAN+rVV10 relaxation in VASP, 6 runs (100 atoms): 539 to 1,518 s each on 16 vCPUs (AMD EPYC, Intel Xeon).", "r²SCAN response to a field in VASP, 4 runs (100 atoms): 947 to 2,284 s each on 16 vCPUs (AMD EPYC, Intel Xeon).", "r²SCAN+rVV10 force constants in VASP, 4 runs (100 atoms): 481 to 673 s each on 16 vCPUs (AMD EPYC, Intel Xeon).", "r²SCAN+rVV10 elastic constants in VASP, 6 runs (100 atoms): 591 to 1,315 s each on 16 vCPUs (AMD EPYC, Intel Xeon).", "HSE06 levels in VASP, 4 runs (100 atoms): 121 to 412 s each on 16 vCPUs (AMD EPYC).", "r²SCAN optical spectrum in VASP, 4 runs (100 atoms): 338 to 1,409 s each on 16 vCPUs (AMD EPYC, Intel Xeon)."]}